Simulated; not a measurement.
{"reaction": "ZrF4(py) → ZrF4 + pyridine", "what": "Loss of py from tetrafluoro(pyridine)zirconium as a neutral molecule, in the gas", "ligands": {"py": "pyridine"}, "about": "Each species is calculated as one uncharged molecule in vacuum, in its lowest form found, whatever its form in a real solid, liquid or vapour. Molecules are chosen to fill series, and some have never been made.", "series": ["Loss of py from MF4(py) as a neutral molecule, in the gas", "Loss of L from ZrF4L as a neutral molecule, in the gas", "Loss of py from Zr(py)Z4 as a neutral molecule, in the gas"], "method": {"program": "The DFT code, in Gaussian basis sets, with all electrons and scalar relativity (X2C).", "structures": "Shapes, conformers and spins were searched with the learned potential OrbMol-v2. The lowest few of each spin were then relaxed in PBE0-D3(BJ), which also gave the harmonic vibrations. That used x2c-TZVPPall on C and H, and the energies' basis on other atoms.", "energies": "Single points on those structures, each with a search for lower electronic states, in x2c-TZVPPall (quadruple zeta from K on) with added diffuse functions, and with no counterpoise correction. Open shells are unrestricted, and so is a singlet where that lowers it. Each species has the spin that is lowest in ωB97M-V, which is the main method. ωB97M(2) is a double hybrid.", "CCSD(T)": "On restricted Hartree–Fock orbitals, in x2c-TZVPPall, plus MP2's change on going to x2c-QZVPPall with added diffuse functions. Hf to Hg instead have cc-pwCVTZ-PP and cc-pwCVQZ-PP, with core potentials. The valence is correlated, with any shells just under it, and the rest is frozen. It isn't extrapolated to a complete basis.", "thermal_terms": "An ideal gas at 1 bar, of rigid rotors with PBE0-D3(BJ)'s unscaled harmonic vibrations. The entropy of modes under about 100 cm⁻¹ is damped by Grimme's formula. Only one conformer counts, so entropies and free energies of floppy molecules are rough. All the methods share these terms, and the spin–orbit shift.", "charges_and_bond_orders": "Intrinsic charges and spin populations come from the DFT code's own form of intrinsic atomic orbitals, and bond orders are Wiberg–Mayer indices in similar orbitals.", "spin_orbit_coupling": "Its shift is that of self-consistent two-component PBE0, in a triple-zeta basis with spin–orbit core potentials on heavy atoms. A light degenerate radical has its first-order lowering instead, and a free F, Cl or Br atom has its hydride's shift plus that lowering (an atom's from the DFT code's built-in PBE atom)."}, "check_against_measurements": "This reaction counts as unchecked, as the check had too few cases like it. On 25 measured binding enthalpies of neutral ligands (mostly CO on transition metals, and amines and ethers on group 13), ωB97M-V is off by a mean of 13 kJ/mol (12%), and misses the marks that were set beforehand.", "check_of_the_search": "Of 139 random reactions that were searched again, with 2.5 times the effort and other random starts, 0 of 263 species and 2 of 32 saddles came out over 4 kJ/mol lower. The largest fall in a barrier was 41 kJ/mol (13%). The reaction enthalpies moved by a mean of 0.1 kJ/mol (0.04%). That leaves out 1 whose repeat hadn't ended.", "products_less_reactants": {"enthalpy_at_298_K_kJ_per_mol": {"ωB97M-V": 102.0, "PBE0-D3(BJ)": 96.9, "r²SCAN-D4": 99.4, "ωB97M(2)": 104.0, "CCSD(T)": 106.6}, "agreement": "The 5 values agree on its sign. They span 10 kJ/mol, or 10% of ωB97M-V's.", "its_parts_kJ_per_mol": {"ωB97M-V electronic energy": 108.9, "spin–orbit shift": 0.0, "PBE0-D3(BJ) zero-point energy": -5.5, "heating to 298 K": -1.3}, "PBE0-D3(BJ)_entropy_at_298_K_J_per_mol_K": 145, "ωB97M-V_Gibbs_energy_at_1_bar_kJ_per_mol": {"298 K": 59, "500 K": 27, "700 K": -4}, "D3(BJ)_dispersion's_part_of_PBE0's_value_kJ_per_mol": 12.1}, "the_broken_bond_in_PBE0-D3(BJ)": {"ligand": "py", "distances_Å": {"Zr–N": 2.445}, "bond_order": 0.28, "relaxed_force_constant_N_per_m": 84, "ligand's_intrinsic_charge_e": 0.17, "ligand's_Bader_charge_e": 0.09, "electronic_energy_to_part_the_unrelaxed_fragments_kJ_per_mol": 130, "their_relaxation_afterwards_kJ_per_mol": {"the rest": -26, "the ligand": -1}}, "ceilings_on_the_rate": {"method": "A rough ceiling, as no path was searched: the equilibrium constant, times the rate at which the two products would rejoin if every collision of hard spheres 5 Å across did so, and at most kT/h. A barrier to rejoining, a change of spin or the need to line up makes the real rate lower, perhaps by powers of ten. It's the forward rate alone, in the high-pressure limit, so a small molecule at a reactor's pressure can be far slower, and a surface far faster. The rates aren't checked against measurements, and an error of 10 kJ/mol changes one 8-fold at 300 °C. The methods share their entropies, whose error can be tenfold too, and isn't in the spread.", "200 °C": {"log10_of_the_rate_per_s": {"ωB97M-V": 6.3, "PBE0-D3(BJ)": 6.9, "r²SCAN-D4": 6.6, "ωB97M(2)": 6.1, "CCSD(T)": 5.8}, "spread_across_methods_in_powers_of_ten": 1.1, "in_ωB97M-V": {"set_by": "the products' parting", "ΔH_kJ_per_mol": 99, "log10_of_the_prefactor_of_exp(−ΔH/RT)_per_s": 17.2}}, "300 °C": {"log10_of_the_rate_per_s": {"ωB97M-V": 8.3, "PBE0-D3(BJ)": 8.7, "r²SCAN-D4": 8.5, "ωB97M(2)": 8.1, "CCSD(T)": 7.8}, "spread_across_methods_in_powers_of_ten": 0.9, "in_ωB97M-V": {"set_by": "the products' parting", "ΔH_kJ_per_mol": 98, "log10_of_the_prefactor_of_exp(−ΔH/RT)_per_s": 17.2}}, "400 °C": {"log10_of_the_rate_per_s": {"ωB97M-V": 9.7, "PBE0-D3(BJ)": 10.1, "r²SCAN-D4": 9.9, "ωB97M(2)": 9.5, "CCSD(T)": 9.3}, "spread_across_methods_in_powers_of_ten": 0.8, "in_ωB97M-V": {"set_by": "the products' parting", "ΔH_kJ_per_mol": 96, "log10_of_the_prefactor_of_exp(−ΔH/RT)_per_s": 17.1}}}, "species": [{"species": "ZrF4(py)", "name": "tetrafluoro(pyridine)zirconium", "formula": "C5H5F4NZr", "spin": "singlet", "starts_relaxed": {"by the learned potential": 40, "by DFT, until clearly higher": 2}, "in_PBE0-D3(BJ)": {"bonds_to_the_centre": [{"ligand": "F", "count": 3, "distances_Å": {"Zr–F": 1.919}, "bond_order": 0.77, "relaxed_force_constant_N_per_m": 344, "ligand's_intrinsic_charge_e": -0.53}, {"ligand": "F", "count": 1, "distances_Å": {"Zr–F": 1.907}, "bond_order": 0.81, "relaxed_force_constant_N_per_m": 372, "ligand's_intrinsic_charge_e": -0.52}, {"ligand": "py", "count": 1, "distances_Å": {"Zr–N": 2.445}, "bond_order": 0.28, "relaxed_force_constant_N_per_m": 84, "ligand's_intrinsic_charge_e": 0.17}], "angles_degrees": {"F–Zr–F": [99, 101, 115, 122], "F–Zr–N": [79, 83, 176]}, "centre's_charge_e": {"intrinsic": 1.92, "Bader": 2.79}, "dipole_moment_D": 7.34, "highest_filled_level_eV": -8.64, "orbital_gap_eV": 6.55, "zero_point_energy_kJ_per_mol": 261.0, "entropy_at_298_K_J_per_mol_K": 458, "strongest_harmonic_infrared_bands_[cm⁻¹,km/mol]": [[214, 76], [615, 96], [640, 346], [650, 229], [720, 71]], "atoms_Å": "Zr 0.000 0.000 0.000; F -1.004 1.353 -0.918; F -0.827 -1.718 0.061; F 1.132 0.424 1.491; F 1.357 -0.291 -1.312; C -1.419 0.362 2.994; C -2.374 0.555 3.974; C -3.646 0.953 3.596; C -3.912 1.146 2.251; C -2.900 0.932 1.335; N -1.676 0.541 1.696; H -0.407 0.065 3.241; H -2.118 0.397 5.013; H -4.417 1.114 4.339; H -4.889 1.462 1.909; H -3.056 1.085 0.275"}}, {"species": "ZrF4", "name": "zirconium tetrafluoride", "formula": "F4Zr", "spin": "singlet", "starts_relaxed": {"by the learned potential": 16, "by DFT, until clearly higher": 3}, "in_PBE0-D3(BJ)": {"bonds_to_the_centre": [{"ligand": "F", "count": 4, "distances_Å": {"Zr–F": 1.891}, "bond_order": 0.84, "relaxed_force_constant_N_per_m": 410, "ligand's_intrinsic_charge_e": -0.49}], "angles_degrees": {"F–Zr–F": [109, 110]}, "centre's_charge_e": {"intrinsic": 1.98, "Bader": 2.78}, "dipole_moment_D": 0.0, "highest_filled_level_eV": -12.21, "orbital_gap_eV": 11.0, "zero_point_energy_kJ_per_mol": 21.3, "entropy_at_298_K_J_per_mol_K": 322, "strongest_harmonic_infrared_bands_[cm⁻¹,km/mol]": [[173, 78], [680, 639]], "atoms_Å": "Zr 0.000 0.000 0.000; F -0.240 1.356 -1.296; F 0.973 0.693 1.466; F 0.957 -1.440 -0.766; F -1.689 -0.608 0.596"}}, {"species": "pyridine", "name": "pyridine", "formula": "C5H5N", "smiles": "c1ccncc1", "spin": "singlet"}], "run_times": ["search over shapes, conformers and spins, with the learned potential OrbMol-v2, 3 runs (5 to 16 atoms): 12 to 113 s each on 4 vCPUs (AMD EPYC).", "PBE0-D3(BJ) relaxations and vibrations, in the DFT code (16 atoms): 378 s on 8 vCPUs (AMD EPYC).", "single points in four functionals, with PBE0's charges and bond orders, in the DFT code (16 atoms): 198 s on 8 vCPUs (AMD EPYC).", "PBE0-D3(BJ) relaxations and vibrations, in the DFT code, 2 runs (5 to 11 atoms): 23 to 250 s each on 4 vCPUs (AMD EPYC).", "single points in four functionals, with PBE0's charges and bond orders, in the DFT code, 2 runs (5 to 11 atoms): 44 to 74 s each on 4 vCPUs (AMD EPYC).", "PBE0 single points without and with spin–orbit coupling, in the DFT code (16 atoms): 26 s on 8 vCPUs (AMD EPYC).", "CCSD(T) in a triple-zeta basis, and MP2 in a quadruple-zeta one, in the DFT code (16 atoms): 573 s on 32 vCPUs (AMD EPYC).", "PBE0 single points without and with spin–orbit coupling, in the DFT code, 2 runs (5 to 11 atoms): 5 to 10 s each on 4 vCPUs (AMD EPYC).", "CCSD(T) in a triple-zeta basis, and MP2 in a quadruple-zeta one, in the DFT code (5 atoms): 29 s on 8 vCPUs (AMD EPYC).", "CCSD(T) in a triple-zeta basis, and MP2 in a quadruple-zeta one, in the DFT code (11 atoms): 17 s on 16 vCPUs (AMD EPYC).", "PBE0-D3(BJ) single points of the two unrelaxed fragments, in the DFT code (5 atoms): 13 s on 4 vCPUs (AMD EPYC)."]}